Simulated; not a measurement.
{"formula": "SnTe", "space_group": "Fm-3m", "property": "a first look at the mean thermal expansion and, from orthorhombic up, each axis's", "method": {"name": "quasi-harmonic phonons in a learned potential, starting from the crystal as relaxed in r²SCAN+rVV10", "program": "the learned potential PET-OMat", "settings": {"potential": "PET-OMat"}, "in_general": "The potential, not DFT, relaxes the crystal, whose phonons are calculated with it pulled and pushed. Grüneisen's relation gives the expansion, at the volume of 0 K. A potential's phonons can change erratically with strain. Which axis expands most is often wrong. The potential gives the forces and stresses. Our own scripts relax the crystal and take its compliance and force constants by finite differences, phonopy interpolates those, and the scripts sum over the modes."}, "caution": "Some of these results are doubtful; see the notes after them.", "values": {"mean_linear_thermal_expansion_at_300_K_by_a_learned_potential_in_10⁻⁶/K": null, "mean_linear_thermal_expansion_from_300_to_1000_K_by_a_learned_potential_in_10⁻⁶/K": null, "mean_Grüneisen_parameter_at_300_K_by_a_learned_potential": null, "thermal_pressure_coefficient_at_300_K_by_a_learned_potential_in_MPa/K": null, "Reuss_bulk_modulus_at_300_K_by_a_learned_potential_in_GPa": null, "heat_capacity_at_constant_pressure_at_300_K_by_a_learned_potential_in_J/(K·mol_of_atoms)": null, "thermal_expansion_along_a_at_300_K_by_a_learned_potential_in_10⁻⁶/K": null, "thermal_expansion_along_b_at_300_K_by_a_learned_potential_in_10⁻⁶/K": null, "thermal_expansion_along_c_at_300_K_by_a_learned_potential_in_10⁻⁶/K": null}, "structure": {"cell": {"a": 6.33}, "sites": [["Sn", "4a", 0, 0, 0], ["Te", "4b", 0.5, 0.5, 0.5]], "relaxed_in": "r²SCAN+rVV10", "starting_structure": "a measured one from the Crystallography Open Database"}, "notes_on_the_results": {"notes": ["Thermal expansion, quasi-harmonic to first order, in the learned potential PET-OMat, which learned PBE: not settled, since on a structure that the potential relaxed and DFT didn't, the crystal's phonons, averaged over its pulls and pushes, have an imaginary mode of 25i cm⁻¹ at q = (0.02, 0.02, 0.02), which has 55% of its kinetic energy on Sn. It may be unstable, or turn so under a slight strain, but a potential can also invent such a mode. Here q is in the reciprocal axes of the conventional cell."]}, "run_times": {"this_calculation": ["The learned potential PET-OMat, relaxation (2 atoms): 8 s on 4 vCPUs (AMD EPYC).", "The learned potential PET-OMat, relaxation, and quasi-harmonic phonons in supercells (2-atom unit cell): 32 s on 4 vCPUs (AMD EPYC).", "Together these used 2.7 vCPU-minutes."]}}